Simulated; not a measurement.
{"formula": "Y3In3HfSe8", "space_group": "R-3m", "property": "orbital make-up of the electronic states", "method": {"name": "r²SCAN+rVV10, with Löwdin's projections of the states", "program": "our DFT code", "known_error": "In our tests on 61 crystals, our DFT code and VASP agreed within 0.05 eV on a centre and 1 point on a share nine times in ten, but another choice of orbitals often changes a share by 10 to 60% of itself, and typically moves a centre by 0.1 eV, or by 0.3 for an early metal's d and 0.7 for a metal's p."}, "notes": ["Our DFT code projects the states on free atoms' orbitals, made orthogonal by Löwdin's method, and our own script averages over energy, so counts and shares are approximate.", "A shell's centre is the mean energy of the middle 80% of its filled states, over all its element's atoms, and its marks are the means around their 10% and 90% points. Its count includes its share of the bonds, so a formally empty shell has one too.", "Energies are from the valence-band top, and states are counted down to −17 eV. A shell may have gaps between its marks, so its centre is a mean and needn't be a level. Weight in a distant band can pull a mark far out, and the centre too.", "The shares of the highest filled and the lowest empty state are means over any states that are degenerate with them. Those within 0.3 eV can differ, since a flatter band nearby can outweigh that state.", "The rest of the states lies in shells that aren't named, such as most elements' outer s, or in no orbital, as between the atoms. Most metals' empty p shells aren't projected on, so their neighbours' counts and shares take in part of that weight.", "The d shell of Y is wide enough to take in part of the neighbours' states, so its weight in the filled states can be too high.", "These states are calculated without spin–orbit coupling, which would split Hf 5d, In 5p and Se 4p."], "caution": "The crystal's structure or ground state is in some doubt; see the notes after the results.", "structure": {"cell": {"a": 8.061, "c": 23.005}, "sites": [["Y", "9d", 0.5, 0, 0.5], ["In", "9e", 0.5, 0, 0], ["Hf", "3b", 0, 0, 0.5], ["Se", "6c", 0, 0, 0.2371], ["Se", "18h", 0.1578, 0.8422, 0.5682]], "relaxed_in": "r²SCAN+rVV10", "starting_structure": "a calculated one from the Alexandria database"}, "values": {"filled_shells": {"Y 4d": {"electrons_per_atom": 1.8, "centre_eV": null, "lower_mark_eV": null, "upper_mark_eV": -1.9}, "In 5s": {"electrons_per_atom": 1.8, "centre_eV": -3.75, "lower_mark_eV": -6.1, "upper_mark_eV": -1.2}, "In 5p": {"electrons_per_atom": 1.0, "centre_eV": null, "lower_mark_eV": null, "upper_mark_eV": -2.8}, "Hf 5d": {"electrons_per_atom": 2.6, "centre_eV": null, "lower_mark_eV": null, "upper_mark_eV": -2.1}, "Se 4p": {"electrons_per_atom": 4.6, "centre_eV": -3.44, "lower_mark_eV": -5.1, "upper_mark_eV": -2.0}}, "shares_within_0.3_eV_of_the_valence_band_top_percent": {"Se 4p": 61, "In 5s": 32, "Y 4d": 2, "In 5p": 1, "Hf 5d": 1, "the rest": 3}, "shares_within_0.3_eV_of_the_conduction_band_bottom_percent": {"Y 4d": 43, "Hf 5d": 35, "Se 4p": 8, "In 5p": 6, "In 5s": 1, "the rest": 7}, "shares_of_the_highest_filled_state_percent": {"Se 4p": 64, "In 5s": 33, "the rest": 3}, "shares_of_the_lowest_empty_state_percent": {"Y 4d": 44, "Hf 5d": 37, "In 5p": 10, "Se 4p": 3, "the rest": 7}}, "ground_state": {"method": "r²SCAN+rVV10", "program": "our DFT code", "energy_above_hull_meV_per_atom": 38, "magnetic_order": "none"}, "notes_on_the_results": {"notes": ["Part of Y 4d lies far down, among the s bands, which pull its lower mark down to −12.1 eV, and can pull its centre too, which comes out at −4.26 eV, so neither is given as a value.", "Part of In 5p lies far down, among the s bands, which pull its lower mark down to −13.5 eV, and can pull its centre too, which comes out at −5.63 eV, so neither is given as a value.", "Part of Hf 5d lies far down, among the s bands, which pull its lower mark down to −11.1 eV, and can pull its centre too, which comes out at −4.23 eV, so neither is given as a value.", "The remaining notes are on the crystal's structure and ground state.", "In r²SCAN+rVV10, a gap as narrow as this crystal's is often half the real one, or less."]}, "run_times": {"this_property": ["Our DFT code, r²SCAN+rVV10 single point with density of states (15 atoms, 5×5×5 k-mesh, 9×9×9 k-mesh for the density of states): 40 s on 16 vCPUs (AMD EPYC)."]}}